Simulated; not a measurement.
{"formula": "Nb2AlC", "space_group": "P6_3/mmc", "property": "sound speeds, the Debye temperature, and rough estimates of the thermal conductivity", "method": {"name": "Christoffel's equation for sound, starting from the crystal as relaxed in LAK", "program": "VASP 6.6.1", "run_in": "LAK", "by_quantity": ["Debye temperature, longitudinal speed of sound, transverse speed of sound: LAK, from the elastic constants"], "in_general": "The elastic constants, from strained cells in the ground state's own method, give the speeds and the Debye temperature. Cahill's model gives the conductivity of a glass, and Slack's formula a rough one for the crystal, with no scattering calculated and the anharmonicity guessed from Poisson's ratio. In our test on 51 measured crystals, with r²SCAN's elastic constants, Slack's was typically off by a factor of 2.6, either way. The ground state's own program gives the stresses. Our own scripts fit the elastic constants to them, and apply the published formulas."}, "structure": {"cell": {"a": 3.126, "c": 14.034}, "sites": [["Nb", "4f", "1/3", "2/3", 0.5896], ["Al", "2c", "1/3", "2/3", 0.25], ["C", "2a", 0, 0, 0]], "relaxed_in": "LAK", "starting_structure": "a calculated one from the Materials Project"}, "values": {"longitudinal_sound_speed_of_a_polycrystal_in_km/s": 7.34, "shear_sound_speed_of_a_polycrystal_in_km/s": 4.34, "Debye_mean_of_the_sound_speeds_in_km/s": 4.8, "highest_sound_speed_in_any_direction_in_km/s": 7.58, "lowest_sound_speed_in_any_direction_in_km/s": 3.96, "acoustic_impedance_of_a_polycrystal_in_MRayl": 46.1, "Debye_temperature_from_the_elastic_constants_in_K": 581, "least_lattice_thermal_conductivity_at_300_K_by_Cahill's_model_in_W/(m_K)": 1.19, "lattice_thermal_conductivity_at_300_K_by_Slack's_formula_in_W/(m_K)": null}, "notes_on_the_results": {"notes": ["Sound, from the elastic constants by VASP's LAK: in a polycrystal 7.34 km/s lengthwise and 4.34 in shear, from a bulk modulus of 181 GPa, a shear modulus of 118 GPa and a density of 6.28 g/cm³. Its acoustic impedance is 46.1 MRayl.", "The three waves' speeds in km/s are 7.14, 4.81 and 4.13 along a; 7.00, 4.81 and 4.81 along c. Over all directions they range from 3.96 to 7.58.", "Debye temperature: 581 K, from a mean speed of 4.80 km/s, which is over the single crystal's directions and weights the slowest waves most.", "Cahill's model gives 1.19 W/(m K) at 300 K for the conductivity that its lattice would have as a glass, which is roughly the least that it could have.", "In LAK it is a metal, whose electrons carry and scatter heat, so Slack's estimate is left out."]}, "run_times": {"this_calculation": ["The learned potential PET-OMat, finite-difference Hessian to precondition DFT's relaxation, 4 runs (8 atoms): 7 to 9 s each on 4 vCPUs (AMD EPYC), summing to 32 s.", "VASP, LAK relaxation in a fixed cell for the elastic constants, 2 runs (8 atoms, 2,420 k-points, 3 steps): 7.0 to 7.1 min each on 16 vCPUs (AMD EPYC).", "VASP, LAK relaxation in a fixed cell for the elastic constants, 2 runs (8 atoms, 2,420 k-points): 24 min (3 steps) and 40 min (4 steps) on 32 vCPUs.", "Together these used 38 vCPU-hours."]}}